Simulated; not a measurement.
{"formula": "CuInO2", "space_group": "R-3m", "property": "point defect", "of": {"defect": "interstitial Cu"}, "method": {"name": "r²SCAN supercell at one k-point, searched from several starting structures in PBEsol, relaxed in VASP, given its energies by single points in our DFT code, corrected for its size, and set against HSE06's band edges", "program": "VASP 6.6.1 for the supercells' structures, with our DFT code for their energies, our DFT code for the band edges and the permittivity, and pydefect 0.10.1 for the correction", "known_error": "This sort of defect wasn't checked systematically, but donors' levels deeper than 0.1 eV were 0.4 eV from measured ones on average, and anion vacancies' 0.6 eV; formation energies were 0.5 eV off for Schottky and Frenkel pairs, nearly all in halides, and a like calculation of neutral oxygen vacancies was 0.8 eV off. All those tests but the oxygen vacancies' had VASP's energies for the supercells, and not our DFT code's. The cells weren't relaxed again in our DFT code, which would usually change the energies only slightly."}, "notes": ["Charges from +3 to −1 were calculated, in a supercell of 64 atoms whose images lie 9.6 Å apart. There, at one mean-value k-point, away from Γ, VASP relaxed nine defect structures with PBEsol, and then, with r²SCAN, the best at each charge that the defect held. A relaxation stops, often at its first step in the second functional, once it is predicted to gain under 4 meV more in the first or 8 meV in the second, and that gain is counted. One that runs out of steps may have up to 50 meV left. The size correction (after Kumagai and Oba) uses a static permittivity of 6.7 to 9.0 by axis.", "Where Cu has a partly filled d or f shell, its levels are less sure, since r²SCAN misplaces such a shell.", "O₂ is taken as no richer than at 1000 K and 1 bar, and all else is at 0 K.", "Only its likeliest places were calculated, so a lower one may have been missed. Only the nearest neighbours are listed, so longer bonds may be left out.", "The remaining notes are on the crystal's structure and ground state.", "r²SCAN binds monovalent Cu in oxides too weakly against divalent Cu and the metal, by about 0.1 eV for each Cu atom in our test against measurement. So it makes Cu₂O unstable against CuO and Cu, though the real one is stable.", "r²SCAN puts Cu's and Ag's filled d levels too high, so such a compound's gap is typically 0.8 to 1.5 eV too narrow, and can close."], "caution": "Some of these results are doubtful; see the notes after them.", "values": {"host_band_gap_eV": 1.69, "stable_charges": [1, 0], "transition_levels": [{"charges": "+1/0", "above_valence_band_eV": 1.59, "below_conduction_band_eV": 0.1, "kind": "shallow donor"}], "formation_energy_with_fermi_level_at_valence_band_top_eV": {"+1": 0.64, "0": 2.23}, "formation_energy_with_fermi_level_in_mid_gap_eV": 1.49, "growth_for_these_energies": {"favours_the_defect": "most", "chemical_potentials_from_elements_at_0_K_eV": {"Cu": 0.0}, "in_equilibrium_with": ["the phases into which the crystal would decompose, in its place", "elemental Cu"]}}, "structure": {"cell": {"a": 3.307, "c": 17.318}, "sites": [["Cu", "3a", 0, 0, 0], ["In", "3b", 0, 0, 0.5], ["O", "6c", 0, 0, 0.1056]], "relaxed_in": "r²SCAN", "starting_structure": "a measured one from the Crystallography Open Database"}, "ground_state": {"method": "r²SCAN", "program": "our DFT code", "energy_above_hull_meV_per_atom": 21, "magnetic_order": "none"}, "notes_on_the_results": {"notes": ["Aligned by the mean electrostatic potential, HSE06's valence-band top lies 0.78 eV below r²SCAN's, and its conduction-band bottom 0.20 eV above r²SCAN's, whose gap is 0.70 eV with the supercell's settings. Unless it is said below, a deep level stays put while those edges move, so its depth changes by that edge's shift.", "The formation energies and levels are from single points in our DFT code with r²SCAN, at the same k-point, on the structures that VASP relaxed: the perfect cell's and the defect's at charges of +1, 0 and −1. The elements' energies are our DFT code's too, as the chemical potentials are. The structures, the spins, the orbitals that decide which states count and the band masses are VASP's. So are r²SCAN's own gap and band edges above.", "The level (+1/0) is shallow: no deeper state of its electron was found by a search that began in PBEsol, and a hydrogen-like model with a calculated band mass of 0.5 free-electron masses binds it by roughly 0.1 eV.", "At a charge of +1, it has 3 O at 2.26 to 2.29 Å and 3 Cu at 2.32 Å.", "These energies put the crystal 21 meV per atom above its competing phases of other formulas, which is within the functional's error, so it is taken as level with them, which narrows the chemical potentials' range or fixes them.", "With the Fermi level at the valence-band top, the formation energy is 4.74 eV at a charge of −1. By these runs that charge is never stable, and in a larger cell the defect may not keep it."]}, "run_times": {"this_property": ["Our DFT code, r²SCAN single point, 5 runs: from 5 s (4 atoms, 196 k-points) to 39 s (65 atoms, 1 k-point, spin-polarised) on 4 vCPUs, summing to 1.8 min.", "Our DFT code, HSE06 single point with band energies (4 atoms, 256 k-points, bands at 2 k-points): 20 s on 16 vCPUs (AMD EPYC).", "Our DFT code, r²SCAN single point with band energies (4 atoms, 432 k-points, bands at 4 k-points): 5 s on 4 vCPUs (AMD EPYC).", "Our DFT code, r²SCAN DFPT Γ-point phonons, permittivity and Born charges with their ground state (4 atoms, 500 k-points, further k-points of its own for the field's response): 23 s on 16 vCPUs (AMD EPYC).", "pydefect, finite-size charge corrections, 10 runs: 2 s each on 4 vCPUs (AMD EPYC), summing to 20 s.", "Its runs, timed or not, include those on the perfect crystal, and any on an element, but not those behind its hull of competing phases."]}}